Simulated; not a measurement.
{"formula": "Hg3AsS4Cl", "space_group": "P6_3mc", "property": "an insulator's optical gap, which is its quasiparticle gap less the exciton's binding", "method": {"name": "G₀W₀ with the Bethe–Salpeter equation, starting from the crystal as relaxed in r²SCAN", "program": "dft", "as_run": ["Optical gap by G₀W₀ and the Bethe–Salpeter equation, in the DFT code, from r²SCAN's states on its structure from r²SCAN. Spin–orbit coupling, phonons and the ions' screening are left out."], "by_quantity": ["optical gap: G₀W₀ and the Bethe–Salpeter equation, for the lowest exciton, which may be dark or indirect; estimated for the indirect exciton, with the direct one at 2.80 eV"], "in_general": "The lowest singlet exciton's binding energy is taken off G₀W₀'s gap from r²SCAN, which copper can make 1 eV too low. Spin–orbit coupling, phonons and the ions' screening are left out. The result missed 45 measured optical gaps above 3 eV by 0.4 eV on average, against HSE06's 0.8. It was 0.3 eV too high in d⁰ and f⁰ oxides under 5 eV, probably partly because our basis is incomplete, and averaged 0.3 too low above 5 eV. The DFT code calculates the quasiparticle levels and solves the equation. Our own scripts extrapolate both in k-points and basis, subtract the binding from the gap, and use the Wannier–Mott formula for an exciton that is too wide.", "caveats": ["No parameter was fitted to measurement, but r²SCAN is G₀W₀'s usual start here because it came nearest to measured gaps in tests, which may have included this crystal."]}, "notes": ["Optical gap by G₀W₀ and the Bethe–Salpeter equation, in the DFT code, from r²SCAN's states on its structure from r²SCAN. Spin–orbit coupling, phonons and the ions' screening are left out."], "caution": "Some of these results are doubtful; see the notes after them.", "structure": {"cell": {"a": 7.511, "c": 9.263}, "sites": [["Hg", "6c", 0.4967, 0.5033, 0], ["As", "2a", 0, 0, 0.0166], ["S", "2b", "1/3", "2/3", 0.1349], ["S", "6c", 0.1487, 0.8513, 0.3853], ["Cl", "2b", "1/3", "2/3", 0.7115]], "relaxed_in": "r²SCAN", "starting_structure": "a measured one from the Crystallography Open Database"}, "values": {"optical_gap_by_G₀W₀_and_the_Bethe–Salpeter_equation_in_eV": "2.36 (estimated for the indirect exciton, with the direct one at 2.80 eV)", "energy_of_the_lowest_direct_exciton_by_G₀W₀_and_the_Bethe–Salpeter_equation_in_eV": 2.8, "excess_of_the_least_direct_gap_over_the_band_gap_by_G₀W₀_before_the_exciton_in_eV": 0.44, "binding_energy_of_the_exciton_that_the_optical_gap_counts_in_eV": 0.24, "band_gap_by_G₀W₀_before_the_exciton_in_eV": 2.6, "is_found_to_have_a_dark_or_weak_lowest_exciton_with_no_bright_line_within_0.4_eV_(counted_as_no_if_its_brightness_isn't_calculated)": false}, "notes_on_the_results": {"notes": ["Band gap by G₀W₀: 2.60 eV, indirect, from K to a point near k = (0, 0, 0.25). The least direct gap is 3.04 eV, at Γ. Here k is in the reciprocal axes of the conventional cell.", "On r²SCAN's bands, all moved by one shift, the equation binds the lowest singlet exciton by 0.20 eV below the least direct gap, with an electronic permittivity of 6.04 in the random-phase approximation, after numerical corrections to the 0.23 and 0.20 eV that meshes of 48 and 108 k-points give. On G₀W₀'s own levels, by a run on a coarse mesh, that becomes 0.24 eV.", "The lowest singlet is dark, with an oscillator strength under 0.0001 per nm³. It sets the optical gap all the same, since it can still absorb a little, by itself or with a phonon. Where the first bright line lies isn't settled.", "Optical gap: 2.36 eV, with a numerical error of about 0.07 eV. That is an estimate of the indirect exciton's energy. Only the direct exciton is calculated, which lies at 2.80 eV, and the indirect one is taken to be bound as strongly. Light makes an indirect exciton only with a phonon, so absorption begins weakly."], "on_the_method": {"caveats": ["Optical gap: 2.36 eV, with a numerical error of about 0.07 eV. That is an estimate of the indirect exciton's energy."], "uncertainty_of_the_calculation": {"optical gap": "0.07 eV"}}}, "run_times": {"this_calculation": ["G₀W₀@r²SCAN quasiparticle energies with their ground state, 4 runs (18 atoms): from 14 s (1 k-point, 1,134 bands, 100 eV screening cutoff) to 46 s (1 k-point, 2,284 bands, 165 eV screening cutoff) on 4 vCPUs (AMD EPYC), summing to 2.1 min.", "G₀W₀@r²SCAN quasiparticle energies with their ground state, 2 runs (18 atoms): 58 s (18 k-points, 1,134 bands, 100 eV screening cutoff) and 89 s (1 k-point, 4,414 bands, 260 eV screening cutoff) on 16 vCPUs (AMD EPYC).", "r²SCAN single point with band energies, 3 runs (18 atoms): from 11 s (3×3×3 k-mesh, bands at 3 k-points) to 21 s (100 k-points, bands at 8 k-points) on 4 vCPUs (AMD EPYC), summing to 46 s.", "r²SCAN single point with band energies (18 atoms, 100 k-points, bands at 53 k-points): 51 s on 16 vCPUs (Intel Xeon).", "r²SCAN DFPT permittivity and Born charges with their ground state (18 atoms, 4×4×4 k-mesh, 384-point k-mesh for the field's response in a reduced basis): 4.7 min on 16 vCPUs (AMD EPYC).", "BSE@r²SCAN singlet and triplet excitons with their ground state and RPA screening, 4 runs (18 atoms, 14 valence and 6 conduction bands, 363 empty bands in the screening, 50 eV screening cutoff): from 41 s (18 k-points) to 5.9 min (108 k-points) on 16 vCPUs (AMD EPYC), summing to 10 min.", "BSE@r²SCAN singlet and triplet excitons with their ground state and RPA screening (18 atoms, 18 k-points, 62 valence and 47 conduction bands, 1,186 empty bands in the screening, 110 eV screening cutoff): 5.1 min on 32 vCPUs (AMD EPYC).", "BSE@G₀W₀@r²SCAN singlet exciton with its quasiparticle energies and ground state (18 atoms, 48 k-points, 14 valence and 6 conduction bands, 1,028 empty bands in the screening, 100 eV screening cutoff): 65 min on 16 vCPUs (Intel Xeon).", "r²SCAN+SOC single point with band energies (18 atoms, 3×3×3 k-mesh, with a search for the band edges over many further k-points): 33 s on 16 vCPUs (AMD EPYC).", "Together these used 25 vCPU-hours."]}}